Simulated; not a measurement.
{"material": "TiCr2", "structure_type": "space group Fd-3m", "space_group": "Fd-3m (227)", "method": "Plane-wave PAW DFT, on a perfect, fully ordered crystal. r²SCAN, PBEsol and RPBE each relaxed it at 0 K within its space group, and searched its primitive cell for a lower electronic or magnetic state. Each keeps its own lattice. The main method is r²SCAN, whose lattice and moments any further method takes, with no such search. Spin–orbit coupling is left out unless it's named. The linearised Boltzmann equation was solved with harmonic phonons and their couplings from density-functional perturbation theory. It leaves out thermal expansion, anharmonicity, defects, and scattering by other electrons or by spins. A mean resistivity is that of the mean conductivity. A mean free path is the Fermi surface's ρλ over the resistivity, unless it's weighted by the current.", "lab_check": "This method missed its lab check. At room temperature the main method differed from the measured phonon-limited resistivities of 10 compounds by a factor of 1.6 on average (7 too low). Studies of one compound can differ by 70%. It differed from 16 less certain values, most of which include defects' resistance, by a factor of 1.9 on average (15 too low).", "conventional_cell_by_method": {"r²SCAN": {"a_A": 6.8222}, "PBEsol": {"a_A": 6.7785}, "RPBE": {"a_A": 6.9099}}, "primitive_cell_in_r²SCAN": {"vectors_A": [[0.0, 3.4111, 3.4111], [3.4111, 0.0, 3.4111], [3.4111, 3.4111, 0.0]], "fractional_sites": [["Ti", 0.75, 0.75, 0.75], ["Ti", 0.5, 0.5, 0.5], ["Cr", 0.125, 0.125, 0.125], ["Cr", 0.125, 0.125, 0.625], ["Cr", 0.125, 0.625, 0.125], ["Cr", 0.625, 0.125, 0.125]]}, "by_method": {"r²SCAN": {"resistivity_uohm_cm": {"295 K": 14.0, "373 K": 18.6, "673 K": 36.3}, "at_295_K": {"mean_free_path_nm": 9.44, "current_weighted_mean_free_path_nm": 11.0}, "on_the_0_K_Fermi_surface": {"electron_phonon_coupling": 0.237, "transport_coupling": 0.238, "log_mean_phonon_meV": 28.0, "squared_plasma_energy_eV2": 17.5}}, "PBEsol": {"resistivity_uohm_cm": {"295 K": 14.6, "373 K": 19.4, "673 K": 37.5}, "at_295_K": {"mean_free_path_nm": 8.24, "current_weighted_mean_free_path_nm": 9.5}, "on_the_0_K_Fermi_surface": {"electron_phonon_coupling": 0.252, "transport_coupling": 0.253, "log_mean_phonon_meV": 27.1, "squared_plasma_energy_eV2": 18.2}}, "RPBE": {"resistivity_uohm_cm": {"295 K": 16.1, "373 K": 21.2, "673 K": 40.7}, "at_295_K": {"mean_free_path_nm": 8.28, "current_weighted_mean_free_path_nm": 9.72}, "on_the_0_K_Fermi_surface": {"electron_phonon_coupling": 0.237, "transport_coupling": 0.237, "log_mean_phonon_meV": 26.3, "squared_plasma_energy_eV2": 15.6}}}, "mean_resistivity_at_295_K": {"range_across_methods_as_percent_of_their_mean": 14.0, "over_copper's_in_the_same_functional": {"r²SCAN": 8.43, "PBEsol": 9.02, "RPBE": 8.6}}, "convergence_in_r²SCAN_at_295_K": {"meshes": {"electrons": [16, 16, 16], "phonons": [4, 4, 4], "scattering": [16, 16, 16]}, "compared_with": "only a scattering mesh of half the divisions", "largest_change_of_the_resistivity_along_an_axis_percent": 0.2}, "run_times": ["r²SCAN relaxation of the crystal, with a search for lower electronic states, in the DFT code (6 atoms): 161 s on 32 vCPUs (Intel Xeon).", "PBEsol relaxation of the crystal, with a search for lower electronic states, in the DFT code (6 atoms): 26 s on 32 vCPUs (AMD EPYC).", "RPBE relaxation of the crystal, with a search for lower electronic states, in the DFT code (6 atoms): 39 s on 32 vCPUs (AMD EPYC 9755).", "r²SCAN phonons and phonon-limited resistivity, in the DFT code, 2 runs (6 atoms): 67 to 72 s each on one H100.", "PBEsol phonons and phonon-limited resistivity, in the DFT code, 2 runs (6 atoms): 44 to 46 s each on one H100.", "RPBE phonons and phonon-limited resistivity, in the DFT code, 2 runs (6 atoms): 47 to 57 s each on one H100."]}